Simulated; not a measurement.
{"formula": "Cs2Na2IrO4", "space_group": "C2/m", "property": "refractive index and optical absorption", "method": {"name": "r²SCAN by independent particles, moved to HSE06's gap, without excitons, local fields, phonons or spin–orbit coupling", "program": "dft", "known_error": "We have no test on magnets, and in our tests on 54 other crystals with direct gaps over 1.2 eV, it missed the refractive index measured below the gap by 3% on average."}, "notes": ["Spin–orbit coupling, which is left out, may change the gap and this spectrum.", "The onsets share the error of HSE06's gap. In our one test on a magnet of a 4d or 5d metal HSE06's gap was about 2 eV wider than the measured one, and in 44 magnetic insulators of 3d metals it missed by 0.7 eV on average.", "The remaining notes are on the crystal's structure and ground state.", "With spin–orbit coupling a gap in r²SCAN is usually too narrow, so it needn't be nearer the real one than the gap without.", "The magnetic orders were compared without spin–orbit coupling, which is strong on Ir, and can change which is lowest.", "r²SCAN can choose the wrong magnetic order, or give one to a crystal that really has none."], "caution": "Some of these results are doubtful; see the notes after them.", "values": {"refractive_index_at_long_wavelengths": 1.97, "electronic_permittivity": 3.88, "refractive_index_at_589_nm": 2.08, "refractive_index_at_589_nm_by_polarisation": {"at 25° from c": 2.01, "at 26° from b": 2.08, "at 9° from a": 2.16}, "birefringence_at_long_wavelengths": 0.132, "birefringence_at_589_nm": 0.157, "abbe_number": null, "onset_of_direct_absorption_at_1_per_μm_eV": 2.25, "onset_above_band_gap_eV": 0.04, "onset_of_direct_absorption_at_10_per_μm_eV": 2.97, "direct_absorption_at_589_nm_per_μm": 0, "efficiency_of_an_ideal_solar_cell_0.5_μm_thick_by_direct_absorption_percent": 10.5}, "structure": {"cell": {"a": 11.974, "b": 5.915, "c": 9.6, "beta": 104.26}, "sites": [["Cs", "4i", 0.1636, 0, 0.3628], ["Cs", "4i", 0.1734, 0, 0.7432], ["Na", "4i", 0.2839, 0, 0.0749], ["Na", "4i", 0.4757, 0, 0.8439], ["Ir", "2a", 0, 0, 0], ["Ir", "2d", 0, 0.5, 0.5], ["O", "4i", 0.3759, 0, 0.5932], ["O", "4i", 0.3947, 0, 0.3128], ["O", "8j", 0.1166, 0.2289, 0.0293]], "relaxed_in": "r²SCAN", "starting_structure": "a calculated one from the Materials Project"}, "ground_state": {"method": "r²SCAN", "program": "dft", "energy_above_hull_meV_per_atom": 4, "magnetic_order": "antiferromagnetic"}, "notes_on_the_results": {"notes": ["Every transition is moved up by 1.32 eV, which makes the least direct gap 2.21 eV, as in HSE06. That is also its band gap.", "The transition across r²SCAN's least direct gap is forbidden or nearly so: its Kane energy 2|p|²/m is under 0.01 eV. The first transition at that point whose mean Kane energy is 1 eV or more lies 2.86 eV higher.", "Some polarisation reaches 1 per μm at 2.23 eV, and each has done so by 3.08 eV. But they don't all reach it at once until 3.31 eV.", "Up to 9 eV, the mean ε₂, smoothed, has peaks of 1.1 at 3.0 eV, 5.2 at 4.2 eV, 4.4 at 5.0 eV and 1.5 at 6.1 eV.", "The mean index rises by 0.1270 from 656 to 486 nm, for an Abbe number of 8.5, which doesn't count, since the crystal absorbs at or near those wavelengths.", "Sunlight (AM1.5G) offers 10.5 mA/cm² above the band gap of 2.20 eV, of which a film 500 nm thick on a mirror, with no reflection at its front, absorbs 6.0. With only the radiative loss of a perfect absorber with that gap, a film's efficiency would be 10.5%. That is as uncertain as the absorption near the edge.", "The shift exceeds the gap that it corrects, so the strength of the absorption near the edge is uncertain. Where that absorption is strong, the index is uncertain too, even at long wavelengths. In a magnet one shift for all transitions is crude, and those within an ion's own shell, which colour many such crystals, are missing. If p, d or f levels of Ir form a band edge, spin–orbit coupling mixes them, which can brighten a weak or forbidden transition, though not one that parity forbids, and can shrink the spread between polarisations.", "The remaining notes are on the crystal's structure and ground state.", "The ground state's band edges weren't searched for again with spin–orbit coupling, so its gap with that may be too wide.", "Without a U, the gap in r²SCAN of a compound with moments on an open d shell can be several times too narrow."]}, "run_times": {"this_property": ["HSE06 single point with band energies (36 atoms, 12 k-points, bands at 6 k-points, spin-polarised): 71 s on 32 vCPUs (AMD EPYC).", "r²SCAN single point with independent-particle optics, 2 runs (36 atoms, 72 k-points, spin-polarised): 78 s (1 k-point for the optics, 69 empty bands) and 2.0 h (150 empty bands) on 16 vCPUs (AMD EPYC).", "Together these used 34 vCPU-hours."]}}